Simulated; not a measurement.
{"formula": "Ag3Cu3P2S8", "space_group": "P1", "property": "point defect", "of": {"defect": "Cu vacancy", "site": ["Cu", "1a", 0.4877, 0.8577, 0.7512]}, "method": {"name": "HSE06 supercell at one k-point, with the atoms held where r²SCAN left them after a search in PBEsol, and corrected for its size", "program": "VASP 6.6.1, with our DFT code for the band gap and the permittivities, and pydefect 0.10.1 for the correction", "known_error": "This sort of defect wasn't checked systematically, but donors' levels deeper than 0.1 eV were 0.3 eV from measured ones on average, and anion vacancies' 0.5 eV."}, "notes": ["A shallow level's depth isn't the hybrid's own, since the model takes its mass and permittivity from the study in r²SCAN.", "The remaining notes are on the crystal's structure and ground state.", "r²SCAN puts Cu's and Ag's filled d levels too high, so such a compound's gap is typically 0.6 to 1.1 eV too narrow, and can close."], "caution": "Some of these results are doubtful; see the notes after them.", "values": {"host_band_gap_eV": 2.33, "stable_charges": [0, -1], "transition_levels": [{"charges": "0/-1", "above_valence_band_eV": 0.13, "below_conduction_band_eV": 2.2, "kind": "shallow acceptor"}]}, "structure": {"cell": {"a": 6.261, "b": 6.365, "c": 7.705, "alpha": 89.59, "beta": 89.63, "gamma": 89.48}, "sites": [["Ag", "1a", 0, 0, 0], ["Ag", "1a", 0.0079, 0.474, 0.7398], ["Ag", "1a", 0.4834, 0.2983, 0.4914], ["Cu", "1a", 0.0023, 0.4863, 0.2464], ["Cu", "1a", 0.4877, 0.8577, 0.7512], ["Cu", "1a", 0.494, 0.8416, 0.2468], ["P", "1a", 0.4944, 0.3482, 0.0019], ["P", "1a", 0.9805, 0.974, 0.4919], ["S", "1a", 0.313, 0.9351, 0.4967], ["S", "1a", 0.3624, 0.5026, 0.2161], ["S", "1a", 0.4001, 0.0326, 1.0012], ["S", "1a", 0.4005, 0.5022, 0.7772], ["S", "1a", 0.821, 0.363, 0.0141], ["S", "1a", 0.8521, 0.8471, 0.7159], ["S", "1a", 0.859, 0.8161, 0.278], ["S", "1a", 0.8894, 0.2846, 0.4752]], "relaxed_in": "r²SCAN", "starting_structure": "a calculated one from the Materials Project"}, "ground_state": {"method": "r²SCAN", "program": "our DFT code", "energy_above_hull_meV_per_atom": 6, "magnetic_order": "none"}, "notes_on_the_results": {"notes": ["Charges from +1 to −1 were calculated, in a supercell of 64 atoms whose images lie 11.8 Å apart. There, at one mean-value k-point, away from Γ, VASP relaxed eight defect structures with PBEsol, and then, with r²SCAN, the best at each charge that the defect held. A relaxation stops, often at its first step in the second functional, once it is predicted to gain under 4 meV more in the first or 8 meV in the second, and that gain is counted. One that runs out of steps may have up to 50 meV left. The size correction (after Kumagai and Oba) uses a static permittivity of 9.3 to 9.9 by axis. Of three sites it is on the one that is lowest at a charge of −1, by 0.01 and 0.02 eV in PBEsol. Its other charges were started only there, and on another site its levels may differ.", "VASP then ran HSE06 on two of the defect's structures and on the perfect cell, with the atoms held. Those are the states that were stable in r²SCAN or might become so, and the hybrid hasn't tested any other charge. The valence-band top is the perfect cell's highest level, moved by r²SCAN's step from its k-point to the true top, and the gap of 2.3 eV is HSE06's by our DFT code.", "As the Fermi level rises through the gap, the defect's charge goes from 0 to −1. (0/−1) is shallow: no deeper state of its hole was found, and a hydrogen-like model with a calculated band mass of 0.84 free-electron masses binds it by roughly 0.13 eV. No positive state was found to be stable in the gap.", "Counting from the valence-band top, the study from r²SCAN's energies, in the same gap, has (0/−1) shallow, about 0.13 eV from the valence-band top by a hydrogen-like model.", "At a charge of −1, its 4 nearest S (at first 2.29 to 2.34 Å away) move about 0.05 Å inwards.", "In HSE06 some of the charge is in a band at a charge of 0, so that state is left out.", "These further numbers aren't settled. A state at a charge of 0 isn't counted, since some of the charge is in a band. If it is counted, then by HSE06's own states, at 0 and −1, (0/−1) lies 0.15 eV above the valence-band top. The energy of so spread a hole depends on the cell. At its one k-point, the perfect crystal's highest filled level lies 0.16 eV below the valence-band top, and the hole gains up to 0.11 eV by exchange with itself."]}, "run_times": {"this_property": ["Our DFT code, r²SCAN single point (16 atoms, 36 k-points): 21 s on 4 vCPUs (AMD EPYC).", "Our DFT code, HSE06 single point with band energies (16 atoms, 54 k-points, bands at 4 k-points): 3.0 min on 32 vCPUs (AMD EPYC).", "Our DFT code, r²SCAN single point with band energies (16 atoms, 64 k-points, bands at 4 k-points): 13 s on 16 vCPUs (AMD EPYC).", "Our DFT code, r²SCAN DFPT Γ-point phonons, permittivity and Born charges with their ground state (16 atoms, 54 k-points, further k-points of its own for the field's response): 3.4 min on 16 vCPUs (AMD EPYC).", "pydefect, finite-size charge corrections, 8 runs: 2 s each on 4 vCPUs, summing to 16 s.", "Its runs, timed or not, include those on the perfect crystal, and the semilocal search for the defect's structures."]}}